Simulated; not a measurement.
{"formula": "CdGa4As4S", "space_group": "R3m", "property": "spin–orbit splittings at the band edges", "method": {"name": "r²SCAN with spin–orbit coupling", "program": "dft", "known_error": "In our tests on 11 semiconductors with no atom heavier than tellurium, r²SCAN's split-off energies were typically 5% under the measured ones (in Carrier and Wei, arXiv:cond-mat/0403409), while its gaps are usually too narrow, and its spin splittings have had only one test against measurement (Sakano et al., arXiv:1205.3005)."}, "notes": ["The bands, and so the gap, were made self-consistent with spin–orbit coupling, with no atom moved."], "caution": "Some of these results are doubtful; see the notes after them.", "values": {"r²SCAN_gap_without_the_coupling_eV": 0.87, "r²SCAN_gap_with_the_coupling_eV": 0.77, "valence_top_at": "Γ", "conduction_bottom_at": "Γ", "valence_spin_splitting_meV": 0, "valence_spin_splitting_coefficient_α_eV_Å": "under 0.05", "conduction_spin_splitting_meV": 0, "conduction_spin_splitting_coefficient_α_eV_Å": "under 0.05"}, "structure": {"cell": {"a": 4.02, "c": 49.759}, "sites": [["Cd", "3a", 0, 0, 0], ["Ga", "3a", 0, 0, 0.1997], ["Ga", "3a", 0, 0, 0.4016], ["Ga", "3a", 0, 0, 0.5984], ["Ga", "3a", 0, 0, 0.8006], ["As", "3a", 0, 0, 0.0521], ["As", "3a", 0, 0, 0.2492], ["As", "3a", 0, 0, 0.4512], ["As", "3a", 0, 0, 0.8502], ["S", "3a", 0, 0, 0.6448]], "relaxed_in": "r²SCAN", "starting_structure": "a calculated one from the Materials Project"}, "ground_state": {"method": "r²SCAN", "program": "dft", "energy_above_hull_meV_per_atom": 7, "magnetic_order": "none"}, "notes_on_the_results": {"notes": ["Without the coupling, the valence edge at Γ has three levels within 269 meV. With it, the second pair of levels there lies 148 meV lower than the first, and the third 423 meV lower. The closest fit to one threefold level has a split-off energy of 257 meV. That doesn't count as a value, since without the coupling another level lies only 153 meV beyond them, and may be among those pairs.", "Without the coupling, the conduction edge isn't a threefold level that lies clear of the other bands, so it gets no split-off energy.", "Spins at the valence edge: the band's two branches lie within 1 meV of each other. Near Γ they have no splitting that is linear in k, or one with a coefficient under 0.05 eV Å.", "Spins at the conduction edge: the band's two branches lie within 1 meV of each other. Near Γ they have no splitting that is linear in k, or one with a coefficient under 0.05 eV Å.", "The remaining notes are on the crystal's structure and ground state.", "At its size, the gap in r²SCAN is typically 20 to 40% too narrow, by our tests, and can be under half the real one."]}, "run_times": {"this_property": ["r²SCAN+SOC single point with band energies (10 atoms, 100 k-points, with a search for the band edges): 77 s on 16 vCPUs (AMD EPYC)."]}}